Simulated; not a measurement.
{"formula": "CeCoGe2", "space_group": "Cmcm", "property": "electron–phonon coupling and superconductivity", "method": {"name": "An attempt at harmonic phonons and their coupling to the electrons by linear response in r²SCAN, without spin–orbit coupling, and then at the isotropic Eliashberg equations, with an assumed μ* of 0.13, the conventional value (arXiv:cond-mat/9604124), which we take at the phonons' root mean square energy", "program": "dft", "known_error": "In our tests on 39 superconductors it gave 0.3 to 5.5 times the measured transition temperature, and typically 1.3 times, on 20 its λ was typically 1.5 times the value inferred from experiment, and a few metals that hardly superconduct, or don't, got transitions of up to 12 K, but no crystal in those tests has f electrons among its bands."}, "notes": ["r²SCAN treats the f electrons of Ce as ordinary band electrons, which is wrong where they are nearly localised. Their repulsion, which is left out, makes them heavier, and can break pairs or bind them without phonons, so the real heat capacity and transition may be quite different. Spin–orbit coupling is left out, which may matter with Ce.", "The remaining notes are on the crystal's structure and ground state.", "r²SCAN leaves the 4f electron of trivalent Ce at the Fermi level, which can make an insulator a metal. A partly filled 4f shell has several states in r²SCAN, and a calculation can end in one that is up to 0.1 eV per atom above the lowest.", "r²SCAN can give a metal moments that are too large, or that the real one lacks, and can choose the wrong order."], "caution": "Some of these results are doubtful; see the notes after them.", "values": {"electron_phonon_coupling_lambda": null, "superconducting_temperature_K": null}, "structure": {"cell": {"a": 4.22, "b": 16.799, "c": 4.18}, "sites": [["Ce", "4c", 0, 0.1103, 0.25], ["Co", "4c", 0, 0.3197, 0.25], ["Ge", "4c", 0, 0.4564, 0.25], ["Ge", "4c", 0, 0.7501, 0.25]], "relaxed_in": "r²SCAN", "starting_structure": "a calculated one from the Materials Project"}, "measured": ["The measured Sommerfeld coefficient is about 120 mJ/K² per mole of formula units, with about 4% of the cobalt missing, below 10 K, from the heat capacity, on a single crystal (Garmroudi et al., arXiv:2603.13111, 2026).", "A measured coefficient includes the enhancement of the electrons' mass by phonons and by spin fluctuations."], "ground_state": {"method": "r²SCAN", "program": "dft", "energy_above_hull_meV_per_atom": 0, "magnetic_order": "antiferromagnetic"}, "notes_on_the_results": {"notes": ["No value is given. The ground state has moments, which a run in PBEsol didn't keep, and this calculation is of the crystal without them.", "The run's numbers follow all the same. They may be far off.", "The DFT code relaxed the crystal again in r²SCAN, where its volume is 2.8% smaller. Linear response gave its harmonic phonons and their coupling to the electrons, on a mesh that stands for a supercell 12 Å wide. The electrons' smearing of 0.4 eV, with which the phonons were calculated, can hide a weak charge-density wave. For the sums over the Fermi surface, the phonons and their coupling were interpolated onto a much denser mesh.", "Coupling: λ = 0.31, with 0.96 states per eV per atom at r²SCAN's Fermi level. The phonons that couple have a logarithmic mean of 11.6 meV and a root mean square of 15.6 meV, so λ⟨ω²⟩ = 76 meV². That product goes inversely as the mass of the atoms that move, so it weighs light atoms most, and compares the strength of scattering only between crystals of like masses. The highest phonon is 37.5 meV.", "Phonons under 12.1 meV give half of λ. By wavevector, the 30% of the zone that couples most strongly gives half. The three lowest of the 24 branches give 36%. By the atoms that move, Ce gives 0.10, Co gives 0.05 and Ge gives 0.16.", "Transition: the isotropic Eliashberg equations give none down to 0.1 K with an assumed repulsion of μ* = 0.13, or even 0.10.", "The coupling makes the electrons 1 + λ = 1.31 times as heavy, and with that their heat capacity over the temperature is γ = 11.90 mJ/(mol K²) per formula unit. The bands alone give a plasma energy of E = 2.6 eV and a Fermi speed of v = 0.22 × 10⁶ m/s, in the mean over directions. With no isotropic transition, no gap, penetration depth or coherence length is given.", "With an eighth of the points on the mesh for the Fermi surface, λ comes out within 1%. The full mesh's density of states is within 3% of the converged one. The phonons' own mesh wasn't refined. The phonons were calculated directly at none of the wavevectors that would double the primitive cell, so an instability there could be missed.", "The remaining notes are on the crystal's structure and ground state.", "In its magnetic order, a distortion strains the crystal by up to 0.3% and shifts atoms by up to 0.02 Å, which is averaged out in the structure that is given."]}, "run_times": {"this_property": ["r²SCAN single point, 2 runs (8 atoms): 9 s (64 k-points) and 29 s (576 k-points) on 4 vCPUs (Intel Xeon).", "r²SCAN relaxation (8 atoms, 280 k-points, 6 steps): 10 s on 16 vCPUs (Intel Xeon).", "r²SCAN DFPT electron–phonon coupling with its ground state, Boltzmann resistivity and Eliashberg equations (8 atoms, 405 k-points, 15-point q-mesh, 7,680-point fine k- and q-mesh): 28 min on 60 vCPUs (Intel Xeon).", "Together these used 28 vCPU-hours."]}}